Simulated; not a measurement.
{"formula": "LaIrIn2", "space_group": "Cmcm", "property": "plasma frequency and Fermi velocity", "method": {"name": "r²SCAN", "program": "The DFT code and BoltzTraP2 26.3.1", "known_error": "In our tests on 28 metals, its plasma frequencies missed the measured ones by 13% in the median and were mostly too high, most of all in the magnets Fe and FeSn, at 1.7 and 2.6 times the measured."}, "notes": ["BoltzTraP2 interpolated the bands from 490 irreducible k-points. The sums over the Fermi surface are at 300 K, without spin–orbit coupling. The plasma frequency is Drude's, unscreened. All electrons are taken to have one mean free path λ, which isn't calculated. Correlations that make electrons heavier are left out."], "values": {"plasma_frequency_eV": 3.8, "rms_fermi_velocity_1e5_m_per_s": 5.38, "resistivity_times_mean_free_path_1e-16_ohm_m2": 18.9, "lowest_plasma_frequency_eV": 3.47, "highest_plasma_frequency_eV": 4.15, "resistivity_times_mean_free_path_along_best_axis_1e-16_ohm_m2": 16.1, "resistivity_times_mean_free_path_along_worst_axis_1e-16_ohm_m2": 21.4}, "structure": {"cell": {"a": 4.462, "b": 10.28, "c": 8.151}, "sites": [["La", "4c", 0, 0.0647, 0.25], ["Ir", "4c", 0, 0.7865, 0.25], ["In", "8f", 0, 0.3503, 0.0509]], "relaxed_in": "r²SCAN", "starting_structure": "a calculated one from the Materials Project"}, "ground_state": {"method": "r²SCAN", "program": "dft", "energy_above_hull_meV_per_atom": 0, "magnetic_order": "none"}, "notes_on_the_results": {"notes": ["The plasma frequency is 4.15 eV along c, 3.76 along a and 3.47 along b, with a root mean square of 3.80.", "The resistivity times λ is 16.1 × 10⁻¹⁶ Ω m² along c, 19.9 along a and 21.4 along b, with a harmonic mean of 18.9."]}, "run_times": {"this_property": ["r²SCAN single point with band energies (8 atoms, 240 k-points, bands at 90 k-points): 13 s on 4 vCPUs (AMD EPYC).", "r²SCAN single point with band energies, 4 runs (8 atoms, 240 k-points): from 12 s (bands at 200 k-points) to 21 s (bands at 320 k-points) on 16 vCPUs, summing to 59 s.", "BoltzTraP2, band interpolation and Boltzmann transport, 3 runs (8 atoms, 4 bands): from 4 s (90 irreducible k-points) to 6 s (490 irreducible k-points) on 4 vCPUs (AMD EPYC), summing to 15 s.", "Together these used 18 vCPU-minutes."]}}